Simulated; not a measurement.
{"formula": "BaSn2O2(OH)2", "space_group": "P2_1/m", "property": "point defect", "of": {"defect": "C on O's site", "site": ["O", "2e", 0.7942, 0.25, 0.7081]}, "method": {"name": "HSE06 supercell at one k-point, with the atoms held where r²SCAN+rVV10 left them after a search in PBEsol, and corrected for its size", "program": "VASP 6.6.1, with our DFT code for the band gap and the permittivities, and pydefect 0.10.1 for the correction"}, "notes": ["Charges from +2 to −4 were calculated, in a supercell of 72 atoms whose images lie 10.3 Å apart. There, at one mean-value k-point, away from Γ, VASP relaxed 26 defect structures with PBEsol, and then, with r²SCAN+rVV10, the best at each charge that the defect held. A relaxation stops, often at its first step in the second functional, once it is predicted to gain under 4 meV more in the first or 8 meV in the second, and that gain is counted. One that runs out of steps may have up to 50 meV left. The size correction (after Kumagai and Oba) uses a static permittivity of 7.1 to 15.0 by axis. Of three sites it is on the one that is lowest at a charge of −2, by 0.50 and 1.82 eV in PBEsol. Its other charges were started only there, and on another site its levels may differ. Of the four sites that O has, only three were calculated.", "Only the nearest neighbours are listed, so longer bonds may be left out.", "The remaining notes are on the crystal's structure and ground state.", "The gap in r²SCAN+rVV10 is typically 20 to 30% too narrow, by our tests."], "caution": "Some of these results are doubtful; see the notes after them.", "structure": {"cell": {"a": 7.181, "b": 5.731, "c": 7.514, "beta": 108.46}, "sites": [["Ba", "2e", 0.191, 0.25, 0.4351], ["Sn", "2e", 0.0873, 0.25, 0.8927], ["Sn", "2e", 0.6475, 0.25, 0.1425], ["O", "2e", 0.5289, 0.25, 0.3593], ["O", "2e", 0.7942, 0.25, 0.7081], ["O", "4f", 0.1466, 0.5013, 0.7247], ["H", "2e", 0.6348, 0.25, 0.4805], ["H", "2e", 0.7042, 0.25, 0.7808]], "relaxed_in": "r²SCAN+rVV10", "starting_structure": "a measured one from the Crystallography Open Database"}, "values": {"host_band_gap_eV": 2.65, "stable_charges": [2, 0, -2], "transition_levels": [{"charges": "+2/0", "above_valence_band_eV": 0.76, "below_conduction_band_eV": 1.89}, {"charges": "0/-2", "above_valence_band_eV": 2.56, "below_conduction_band_eV": 0.09}]}, "ground_state": {"method": "r²SCAN+rVV10", "program": "our DFT code", "energy_above_hull_meV_per_atom": 30, "magnetic_order": "none"}, "notes_on_the_results": {"notes": ["VASP then ran HSE06 on five of the defect's structures and on the perfect cell, with the atoms held. Those are the states that were stable in r²SCAN or might become so, and the hybrid hasn't tested any other charge. The valence-band top is the perfect cell's highest level, moved by r²SCAN's step from its k-point to the true top, and the gap of 2.7 eV is HSE06's by our DFT code. These values leave out spin–orbit coupling, which hardly changes the ground state's gap.", "As the Fermi level rises through the gap, the defect's charge goes from +2 to 0, then −2. (+2/0) lies 0.76 eV above the valence-band top and 1.89 eV below the conduction-band bottom. It takes more than one electron at once (negative U), and there the charge +1 lies 0.34 eV higher. (0/−2) lies 2.56 eV above the valence-band top and 0.09 eV below the conduction-band bottom. It takes more than one electron at once (negative U), and there the charge −1 lies 0.50 eV higher.", "Counting from the valence-band top, the study from r²SCAN+rVV10's energies, in the same gap, has (+2/0) at 0.56 eV; (0/−2) at 2.38 eV.", "At a charge of −2, it has 2 H at 1.10 Å, where O had 1 H at 0.97 Å, and lies 0.6 Å off the site, and one O atom has moved 1.1 Å off its site. At a charge of 0, it has 2 H at 1.11 Å, where O had 1 H at 0.97 Å, and lies 0.7 Å off the site, and one H atom has moved 2.0 Å off its site. At a charge of +2, it has 2 H at 1.11 Å, where O had 1 H at 0.97 Å, and lies 1.7 Å off the site, and one H atom has moved 1.6 Å off its site.", "At a charge of +2, HSE06 leaves a force of 0.8 eV/Å, net of any in the perfect cell, on an atom, so that state might gain up to some tenths of an eV by relaxing.", "At a charge of +2 at least one starting structure didn't settle, or rearranged the whole cell, and is left out. That near the conduction-band bottom, and at so high a charge, (0/−2) may not lie in the gap at all, given the error of the correction for the cell's size.", "HSE06 often makes so wide a gap too narrow, by a few tenths of an eV or, in the widest, by over 2 eV, so levels may lie further from one edge or both than is given, and one just inside the true gap may be missed.", "The remaining notes are on the crystal's structure and ground state.", "The crystal's relaxation began in space group P2_1 with 18 atoms in the primitive cell, and ended within 0.03 Å of the higher symmetry of space group P2_1/m."], "on_the_method": {"known_error": "Only two deep acceptors' levels were checked, which were 0.06 and 0.13 eV deeper than measured."}}, "run_times": {"this_property": ["Our DFT code, r²SCAN single point (18 atoms, 36 k-points): 29 s on 4 vCPUs (AMD EPYC).", "Our DFT code, r²SCAN single point (18 atoms, 150 k-points): 12 s on 16 vCPUs (AMD EPYC).", "Our DFT code, r²SCAN single point with band energies, 2 runs (18 atoms, 36 k-points): 11 s (bands at 47 k-points) and 18 s (bands at 93 k-points) on 16 vCPUs (AMD EPYC).", "Our DFT code, r²SCAN single point with band energies (18 atoms, 36 k-points, bands at 27 k-points): 45 s on 4 vCPUs (AMD EPYC).", "Our DFT code, HSE06 single point with band energies (18 atoms, 36 k-points, bands at 2 k-points): 88 s on 16 vCPUs (AMD EPYC).", "Our DFT code, r²SCAN single point with band energies (18 atoms, 64 k-points, bands at 4 k-points): 38 s on 4 vCPUs (Intel Xeon).", "Our DFT code, r²SCAN DFPT Γ-point phonons, permittivity and Born charges with their ground state (18 atoms, 60 k-points, further k-points of its own for the field's response): 46 s on 16 vCPUs (AMD EPYC).", "pydefect, finite-size charge corrections, 32 runs: 2 to 3 s each on 4 vCPUs, summing to 74 s.", "Its runs, timed or not, include those on the perfect crystal, and the semilocal search for the defect's structures."]}}